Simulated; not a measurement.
{"formula": "Ti2TaPd9", "space_group": "P4/mmm", "property": "magnetocrystalline anisotropy and orbital moments", "method": {"name": "r²SCAN with spin–orbit coupling, in the projected form, by second variation, summed by tetrahedra", "program": "dft", "known_error": "On 20 ferromagnetic metals in our tests, given their measured structures and orders, it had the measured easy direction for 16 and the anisotropy constant within a factor of two for 10, but another order can reverse its sign. r²SCAN has no unique form for spins that can tilt. On 60 random magnets with small cells, in the DFT code but with smearing, older PAW data and coarser k-meshes, the spin–orbit part in its multicollinear form, which we trust less, differed from the projected form's by a median of 21%, and had the other sign for 6. In the projected form, second variation came within 10% of self-consistent runs for 56 of the 58 of those that had both."}, "notes": ["With so heavy an element, second variation can be a third off a self-consistent result.", "The anisotropy is for 0 K, and includes the dipolar energy. We haven't tested the orbital moments against measurements.", "The remaining notes are on the crystal's structure and ground state.", "r²SCAN can give a metal moments that are too large, or that the real one lacks, and can choose the wrong order."], "structure": {"cell": {"a": 3.915, "c": 11.722}, "sites": [["Ti", "2g", 0, 0, 0.339], ["Ta", "1a", 0, 0, 0], ["Pd", "1c", 0.5, 0.5, 0], ["Pd", "2e", 0, 0.5, 0.5], ["Pd", "2h", 0.5, 0.5, 0.3321], ["Pd", "4i", 0, 0.5, 0.1655]], "relaxed_in": "r²SCAN", "starting_structure": "a calculated one from the Alexandria database"}, "values": {"anisotropy_constant_MJ_per_m3": -0.44, "anisotropy_energy_meV_per_magnetic_atom": -0.25, "easy_plane_at_right_angles_to": "c", "direction_is_clear_of_the_k_point_error": true, "orbital_moments_μB": {"spins along c": {"Ti": -0.001, "Ta": -0.024}, "spins along a": {"Ti": 0.005, "Ta": -0.044}}}, "ground_state": {"method": "r²SCAN", "program": "dft", "energy_above_hull_meV_per_atom": 51, "magnetic_order": "antiferromagnetic"}, "notes_on_the_results": {"notes": ["In the calculated order, spins are opposed in all of the Ti–Ti pairs at 3.78 Å and in all at 3.91 Å. The real crystal's pattern can be another.", "Spin–orbit coupling is added to the collinear state by second variation. In r²SCAN the spin moments within atomic spheres are Ti ±0.54, Ta ±0.09 μB.", "The spins lie in the plane at right angles to c. Along c they cost 0.246 meV per magnetic atom more, so K = −0.44 MJ/m³, to within about 0.16 from the k-points and how they are summed.", "In meV per magnetic atom, the energy along a less that along c is made of −0.068 from spin–orbit coupling in second variation with smearing, −0.178 from removing the smearing and +0.000 from the dipolar fields between the atoms (without a sample's shape). Half the change in each element's spin–orbit energy is Ti +0.002, Ta −0.015, Pd −0.038. That splits what two elements cause together equally between them, and would add up to the first part if second order were exact. The shares leave out what removing the smearing adds, so they are at best a rough guide to which element causes the anisotropy.", "Orbital moments are means over a site's atoms, projected on orthogonalised (Löwdin) atomic orbitals, in second variation, and positive where parallel to the atom's spin.", "The dipolar part is summed over the spin density of the run without spin–orbit coupling. It leaves out each atom's field on itself, taking an atom to be all the points that lie nearest to it.", "In its projected form, r²SCAN sees the spin density only along the direction that is being tested, so a tilt of the spins away from that direction has no exchange field.", "The finest k-mesh has 3,969 points. The directions' energies are summed on it by tetrahedra, which have no smearing but converge more slowly with the k-mesh. The density, the spin and orbital moments and the elements' shares have a Gaussian smearing of 0.1 eV. The PAW data and the cutoff, of 429 eV, are the defaults of the DFT code."]}, "run_times": {"this_property": ["r²SCAN single point (24 atoms, 147 k-points, spin-polarised): 40 s on 8 vCPUs (Intel Xeon).", "NumPy and SciPy, dipolar sum over the spin density: 10 s on 8 vCPUs (Intel Xeon).", "r²SCAN single point with force-theorem magnetic anisotropy, continued from the converged state, 2 runs (24 atoms, 147 k-points, spin-polarised): 6.7 min (1,176-point k-mesh for the non-self-consistent bands) and 19 min (3,969-point k-mesh for the non-self-consistent bands) on 8 vCPUs (Intel Xeon).", "Together these used 3.5 vCPU-hours."]}}